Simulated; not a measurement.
{"formula": "SrCu4Zn4", "space_group": "I4/m", "property": "relaxed structure and formation energy", "method": {"name": "r²SCAN", "program": "dft", "known_error": "On alloys and other crystals with few anions or none in our tests, it missed measured formation enthalpies by 0.05 eV per atom and volumes by 1.5% on average. Its competing phases and elements may have used any of our builds. Put on one zero, their energies agreed within 0.13 meV per atom in nine of ten, but about one magnetic run in fifty ended in another state."}, "notes": ["A learned potential took the relaxation's first steps, and DFT finished it. No distortion of lower symmetry was looked for, except any that an order of spins or orbitals brings, so the crystal may be unstable against one.", "The hull is built from a list of measured and predicted phases of these elements, in the same method. Most of those were relaxed by a learned potential and then loosely by DFT, which in a few left the potential's cell as it was.", "In our tests the cohesive energies of 22 transition metals missed by 0.4 eV per atom on average, and a compound carries its elements' errors in proportion.", "The states at the Fermi level are averaged over about 0.1 eV.", "The formation energy is relative to fcc Sr (ferromagnetic in r²SCAN, unlike the real metal; the moments lower that metal by about 8 meV per Sr atom), fcc Cu and hcp Zn.", "Our list of phases has no other structure of this formula, so none was compared."], "caution": "Some of these results are doubtful; see the notes after them.", "values": {"formation_energy_eV_per_atom": -0.134, "energy_above_hull_meV_per_atom": 36, "cohesive_energy_eV_per_atom": 2.72, "band_gap_eV": 0.0, "states_at_fermi_level_per_eV_per_atom": 0.35, "unenhanced_sommerfeld_coefficient_mJ_per_K2_per_mol_of_atoms": 0.81, "density_g_per_cm3": 6.65, "volume_Å3_per_atom": 16.75, "magnetic_order": "none", "dimensions_of_bonding": 3, "is_polar": false, "nearest_neighbours_Å": {"Cu–Cu": 2.37, "Cu–Zn": 2.43, "Sr–Zn": 3.29}, "neighbours": {"Sr": "12 Zn (4 at 3.29 and 8 at 3.51 Å) and 4 Cu at 3.47 Å", "Cu": "5 Cu (1 at 2.37 and 4 at 2.72 Å), 5 Zn (2 at 2.43, 2 at 2.46 and 1 at 2.73 Å) and 1 Sr at 3.47 Å", "Zn": "5 Cu (2 at 2.43, 2 at 2.46 and 1 at 2.73 Å), 2 Zn at 2.58 Å and 3 Sr (1 at 3.29 and 2 at 3.51 Å)"}, "lowest_mixture_of_other_formulas": [{"formula": "SrCu2Zn3", "space_group": "Cmcm", "share_of_atoms": 0.63, "formation_energy_eV_per_atom": -0.209, "structure_is_from": "Alexandria"}, {"formula": "Cu3Zn", "space_group": "Pm-3m", "share_of_atoms": 0.296, "formation_energy_eV_per_atom": -0.076, "structure_is_by_analogy": true}, {"formula": "SrCu2Zn9", "space_group": "I4_1/amd", "share_of_atoms": 0.074, "formation_energy_eV_per_atom": -0.216, "structure_is_from": "Alexandria"}], "energy_above_that_mixture_meV_per_atom": 36}, "structure": {"cell": {"a": 8.382, "c": 4.291}, "sites": [["Sr", "2a", 0, 0, 0], ["Cu", "8h", 0.1012, 0.4016, 0], ["Zn", "8h", 0.2161, 0.6718, 0]], "relaxed_in": "r²SCAN", "before_relaxation": {"source": "a calculated one from the Alexandria database", "space_group": "I4/m", "cell": {"a": 8.461, "c": 4.38}, "sites": [["Sr", "2a", 0, 0, 0], ["Cu", "8h", 0.0987, 0.3983, 0], ["Zn", "8h", 0.2196, 0.6679, 0]]}}, "notes_on_the_results": {"notes": ["In a separate calculation of its elastic constants at 0 K, a strain lowered the structure's energy, so it came out mechanically unstable. These values are for it undistorted.", "No lower state came from starting with parallel spins."]}, "run_times": {"relaxation_and_ground_state": ["The learned potential PET-MAD, first guess at the structure, which DFT may not use (9 atoms): 12 s on 4 vCPUs (AMD EPYC).", "r²SCAN single point, 5 runs (9 atoms): from 9 s (81 k-points, spin-polarised) to 24 s (648 k-points) on 4 vCPUs (AMD EPYC), summing to 75 s.", "r²SCAN relaxation, 2 runs (9 atoms): 11 s (320 k-points, 5 steps) and 12 s (648 k-points, 4 steps) on 16 vCPUs (AMD EPYC).", "r²SCAN single point with band energies (9 atoms, 320 k-points, bands at 201 k-points): 12 s on 16 vCPUs (AMD EPYC).", "Together these used 15 vCPU-minutes."]}}